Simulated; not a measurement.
{"formula": "Rb2SeBr4", "space_group": "I4/mmm", "property": "relaxed structure and formation energy", "method": {"name": "r²SCAN+rVV10", "program": "dft"}, "notes": ["A learned potential took the relaxation's first steps, and DFT finished it. No distortion of lower symmetry was looked for, except any that an order of spins or orbitals brings, so the crystal may be unstable against one.", "The hull is built from a list of measured and predicted phases of these elements, in the same method. Most of those were relaxed by a learned potential and then loosely by DFT, which in a few left the potential's cell as it was.", "The formation energy is relative to bcc Rb, trigonal Se and solid Br₂.", "Our list of phases has no other structure of this formula, so none was compared.", "The gap of a halide in r²SCAN+rVV10 is typically 25 to 35% too narrow, by our tests."], "structure": {"cell": {"a": 7.575, "c": 8.922}, "sites": [["Rb", "4d", 0, 0.5, 0.25], ["Se", "2a", 0, 0, 0], ["Br", "8h", 0.2443, 0.2443, 0]], "relaxed_in": "r²SCAN+rVV10", "before_relaxation": {"source": "a calculated one from the Alexandria database", "space_group": "I4/mmm", "cell": {"a": 7.812, "c": 9.301}, "sites": [["Rb", "4d", 0, 0.5, 0.25], ["Se", "2a", 0, 0, 0], ["Br", "8h", 0.2383, 0.2383, 0]]}}, "values": {"formation_energy_eV_per_atom": -1.207, "energy_above_hull_meV_per_atom": 39, "cohesive_energy_eV_per_atom": 2.68, "band_gap_eV": 2.01, "gap_is_direct": false, "least_direct_gap_eV": 2.09, "density_g_per_cm3": 3.69, "volume_Å3_per_atom": 36.57, "magnetic_order": "none", "dimensions_of_bonding": 3, "is_polar": false, "nearest_neighbours_Å": {"Se–Br": 2.62, "Rb–Br": 3.49}, "neighbours": {"Rb": "8 Br at 3.49 Å [RbBr₈ cube]", "Se": "4 Br at 2.62 Å [SeBr₄ square]", "Br": "1 Se at 2.62 Å and 4 Rb at 3.49 Å"}, "lowest_mixture_of_other_formulas": [{"formula": "Rb2SeBr6", "space_group": "Fm-3m", "share_of_atoms": 0.643, "formation_energy_eV_per_atom": -1.057, "structure_is_by_analogy": true}, {"formula": "RbBr", "space_group": "Pm-3m", "share_of_atoms": 0.286, "formation_energy_eV_per_atom": -1.985, "structure_is_from": "the Materials Project"}, {"formula": "Se", "share_of_atoms": 0.071}], "energy_above_that_mixture_meV_per_atom": 39}, "notes_on_the_results": {"notes": ["The RbBr in the mixture lies 3 meV per atom below its usual form, which is in space group Fm-3m (COD 9009737).", "The relaxed crystal is itself among the listed phases, one from Alexandria.", "No moments survive from a start with parallel spins.", "The band gap is indirect, from the zone-boundary point k = (0.5, 0.5, 0.5) to a point near k = (0.51, 0, 0). The least direct gap lies at a point near k = (0.52, 0, 0). Here k is in the reciprocal axes of the conventional cell."], "on_the_method": {"known_error": "On compounds with a large volume per atom in our tests, it missed measured formation enthalpies by 0.06 eV per atom and volumes by 1.7% on average. Its competing phases and elements may have used any of our builds. Put on one zero, their energies agreed within 0.13 meV per atom in nine of ten, but about one magnetic run in fifty ended in another state."}}, "run_times": {"relaxation_and_ground_state": ["The learned potential PET-MAD, first guess at the structure, which DFT may not use (7 atoms): 9 s on 4 vCPUs (AMD EPYC).", "r²SCAN+rVV10 single point (7 atoms, 45 k-points, spin-polarised): 9 s on 4 vCPUs (Intel Xeon).", "r²SCAN+rVV10 relaxation (7 atoms, 45 k-points, 6 steps): 11 s on 4 vCPUs (Intel Xeon).", "r²SCAN+rVV10 relaxation (7 atoms, 192 k-points, 5 steps): 10 s on 16 vCPUs (Intel Xeon).", "r²SCAN+rVV10 single point with band energies, 2 runs (7 atoms, 45 k-points): 7 s (bands at 20 k-points) and 10 s (bands at 38 k-points) on 4 vCPUs (Intel Xeon).", "Together these used 5.7 vCPU-minutes."]}}